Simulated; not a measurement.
{"title": "A matched pair for the selective deposition of Mo: MoCl₅, with aniline as the inhibitor, on Ru(10-10) and on SiO₂", "precursor": "MoCl₅ [molybdenum pentachloride]", "inhibitor": "aniline", "series": ["Selective deposition: MoCl₅ [molybdenum pentachloride], after aniline, on two surfaces. The first is each member in turn, and the second is amorphous SiO₂ with 4.1 OH per nm²"], "method": "Plane-wave PAW DFT, on periodic slabs. Learned potentials quenched any glass and proposed the poses and paths, and r²SCAN+rVV10 refined the lowest, so it gives the structures, bond lengths and charges. The other functionals' energies are single points on those structures, with hybrids only where the slab has a gap. A lower pose or path may exist, and only a few sorts of first reaction were searched. On a layer those were up to three sorts at what is left of the surface, and one attack on the inhibitor.", "known_errors": "Such calculations failed our test of whether they predict a measured selectivity. A kinetic rule, which we fixed beforehand, turned their energies into a call of growth on one surface, on the other, or with no selectivity. It was right for 22 of 50 published cases (44%), where always saying “no selectivity” is right for 25. Of the 25 selective cases it got 6 and had 3 backwards, and it called 9 of the other 25 selective. Where all the functionals agreed it was right for 19 of 38. On 24 further cases it got 11, as does that same guess. This tests the slabs, the energies and that rule together, and says nothing of any one energy's accuracy. The simpler comparisons of rates that are given here weren't tested themselves, and neither they nor the methods' agreement should be read as a forecast of whether or where a film grows. Each surface is one small, ideal patch, which is taken to stay as it is. A rate is that of the most reactive site that was found, however scarce, so a face with few such sites can seem as reactive as one with many. Steps, grain boundaries, dirt, later reactions, the precursor's decomposition in the gas and the growth of nuclei are left out, so a ratio of first steps' rates isn't a film's selectivity. This method's transition states missed our check against measurements: r²SCAN+rVV10 put 18 of 19, mostly of small molecules on silicon and metals, lower against the gas than experiments do, and was off by 0.38 eV on average (76% of their mean size, or 3.7 decades in a rate at 250 °C), and rev-vdW-DF2 by 0.30 eV (59%). A second check judged r²SCAN+rVV10's mean errors by pass marks that we fixed beforehand. Its measurements are mostly of small molecules, and its desorptions mostly of weakly bound ones, near 200 K. The 55 free-energy barriers to desorption from metals were 22% off, mostly too high, which passes, but is no better than guessing one value for all (rev-vdW-DF2 was 30% off, mostly too low, and misses). Without Au and Ag r²SCAN+rVV10's error is 32%, which would miss. The 31 on bare oxides and graphite were 18% off, which passes (rev-vdW-DF2 was 29% off, and misses). The 20 prefactors of desorption were 1.5 decades off, mostly too high, which only just passes, but is no better than guessing one value for all. The 16 free-energy barriers to a first reaction on metals were 26% off, mostly too low, which misses (rev-vdW-DF2 was 26% off, mostly too low, and misses). The 14 free-energy barriers to a layer's decomposition on metals were 51% off, mostly too high, which misses, and is no better than guessing one value for all (rev-vdW-DF2 was 50% off, and misses). The worst was four times too high, in a perfect layer that left its fragments no free site, and 3 more layers gave no value. The 10 chances that a precursor reacts at a collision were 4.2 decades off, too high in 8, which misses, and is no better than guessing one value for all (rev-vdW-DF2 was 4.0 decades off, too high in 8, and misses). About half of those references are our estimates from the dose that saturates a face, whereas the calculation is for its best site. The 12 chances that H₂ or CH₄ reacts at a collision with a metal were 1.6 decades off, too high in 12, which passes (rev-vdW-DF2 was 1.0 decades off, too high in 10, and passes). The 43 full layers' densities were 27% off, which misses. On metals the outcome was right for 42 of 43 molecules that react on heating, and 18 of 27 that leave whole, which misses. Another 5 of its slowest cases hadn't ended. No rate was checked for a precursor of Mo, Ru or Hf, on a native oxide, or for any precursor on a layer. The SiO₂ slab isn't in its lowest form. The values here count from the slab as it was prepared, unless they say otherwise.", "definitions": "Energies are electronic ones, in eV, with no zero-point term. A binding energy, a top and a reaction energy count from the surface and the molecule apart, and are negative where they lie lower. A reaction's top is its highest saddle, or what stands in for one, and its products may lie higher still. Its barrier is that top above the whole molecule's bound state, as it's given. No barrier was searched between that state and the gas or a path's start, so the desorption barrier is taken as the binding's size. A reaction's values are those of the site where its path was followed, and its product may lie lower at another. A table of the fastest reaction's rates takes each method's own fastest at each temperature. But on a layer each reaction's way in from the gas was followed too, and gives the top where it's the harder step. A star marks what is bound to the surface, and ·H a molecule or ligand that has taken up a hydrogen.", "rates": {"about": "Rates are by transition-state theory, from each named method's energies on r²SCAN+rVV10's structures, with a value for each temperature. The spread is the range of the methods' logarithms. rev-vdW-DF2 and optB88-vdW are close kin, so their agreement shows little. Gases are ideal, with their translation, rigid rotation, symmetry number and spin. Calculated vibrations are r²SCAN+rVV10's harmonic ones, of the whole molecule and of the surface's light atoms that it engages. A small imaginary one counts as real, and any under 50 cm⁻¹ is raised to that. Vibrations from the clean face are r²SCAN+rVV10's harmonic ones for the same sort of state without the inhibitor, so they leave out any entropy that crowding takes. Estimated vibrations come from a rule of ours, which turns a gas's rigid motions into soft vibrations and is fitted to calculated ones, so their prefactors are only typical ones. On 919 calculated states, most of them outside that fit, it misses the free energy's thermal part by 12% on average (about 13-fold in a rate at 280 °C), and by far more with bulky ligands, so it's shifted to match a like calculated state where there is one. Every site is taken to cover 0.2 nm², to match the calculated one, to ignore its neighbours and to trap each molecule that strikes it while it's empty. Desorption follows from that by detailed balance. “At once” marks a constant over kT/h, about 10¹³ s⁻¹, where this theory fails and no spread is given. A reaction's rate is how fast an unreacted site is converted for good, if that were its only reaction. A product can fall back until its by-product leaves, or until a further step uses it up, which is assumed to take a second. Only the time that a site spends unreacted is counted, so a rate can exceed that step's. An H atom that splits off an arriving molecule on a metal is assumed not to return. The rate includes the wait for a molecule, so it can't exceed the collisions, and methods that all reach that limit may still differ on the barrier. Tunnelling, other conformers and a weakly bound molecule's free gliding are left out, so the spread isn't the whole error. These are single steps on an ideal face, and not rates of growth.", "celsius": [250, 400, 550], "pressures_Pa": {"precursor": 10, "inhibitor": 100}}, "surfaces": {"Ru(10-10)": {"is": "bare Ru(10-10)", "note": "In r²SCAN+rVV10 this slab is slightly lower with weak magnetic moments, which are probably an artefact of the functional.", "work_function_eV": {"r²SCAN+rVV10": 4.86}}, "SiO₂": {"is": "amorphous SiO₂ with 4.1 OH per nm²", "note": "This is one patch of 1.5 nm² of one glass, whose sites differ from each other and from other patches'. It has strained small rings, and hollows about 5 Å deep.", "slab's_band_edges_from_the_vacuum_eV": {"r²SCAN+rVV10": {"highest_filled": -8.15, "lowest_empty": -1.93}, "HSE06-D3(BJ)": {"highest_filled": -9.09, "lowest_empty": -1.75}}}}, "precursor_on_the_clean_surfaces": {"Ru(10-10)": {"cell": "0.92 nm², 64 atoms before the gas, 3×3 k-points and 510 eV", "whole_molecule": {"held_by": "4 bonds between its Mo and the face's Ru and 6 bonds between its Cl and the face's Ru", "shortest_distances_Å": {"its Mo to the face's Ru": 2.68, "its Cl to the face's Ru": 2.34}, "its_most_stretched_bond": "Mo–Cl, by 14%", "bader_charge_of_the_bound_molecule_e": -1.06, "binding_energy_eV": {"r²SCAN+rVV10": -7.35, "rev-vdW-DF2": -6.97, "optB88-vdW": -6.79, "spread": "0.56 eV (8%)"}, "vibrations": "calculated", "desorption": {"log10_prefactor_per_second_at_400_C": 18.8, "log10_rate_constant_per_second": {"r²SCAN+rVV10": [-50.7, -35.2, -25.4], "rev-vdW-DF2": [-47.1, -32.4, -23.1], "optB88-vdW": [-45.3, -31.0, -22.0], "spread": [5.4, 4.2, 3.4]}}}, "fastest_reaction_by_r²SCAN+rVV10_at_400_C": {"equation": "MoCl₅ → MoCl₄* + Cl*", "sort": "scission of its Mo–Cl bond", "lengths_at_its_top_Å": {"Mo–Cl, parting": 3.27}, "bader_charge_of_the_gas's_atoms_at_its_end_e": -1.37, "barrier_eV": {"r²SCAN+rVV10": 0.22, "rev-vdW-DF2": 0.23, "optB88-vdW": 0.21, "spread": "0.02 eV (9%)"}, "top_eV": {"r²SCAN+rVV10": -7.14, "rev-vdW-DF2": -6.74, "optB88-vdW": -6.58, "spread": "0.56 eV (8%)"}, "reaction_energy_eV": {"r²SCAN+rVV10": -8.13, "rev-vdW-DF2": -7.62, "optB88-vdW": -7.4, "spread": "0.73 eV (9%)"}, "vibrations": "calculated", "log10_prefactor_per_second_at_400_C": 12.9}, "log10_rate_of_the_fastest_reaction_per_site_per_second": {"r²SCAN+rVV10": [4.1, 4.1, 4.0], "rev-vdW-DF2": [4.1, 4.0, 3.7], "optB88-vdW": [4.1, 4.0, 3.6], "spread": [0.0, 0.1, 0.4]}}, "SiO₂": {"cell": "1.45 nm², 101 atoms before the gas, 1×1 k-points and 540 eV", "whole_molecule": {"held_by": "1 bond between its Mo and the face's O and 1 hydrogen bond between its Cl and the face's H", "shortest_distances_Å": {"its Mo to the face's O": 2.28, "its Cl to the face's H": 2.11}, "bader_charge_of_the_bound_molecule_e": -0.04, "binding_energy_eV": {"r²SCAN+rVV10": -1.08, "rev-vdW-DF2": -0.9, "optB88-vdW": -1.18, "HSE06-D3(BJ)": -1.15, "spread": "0.28 eV (26%)"}, "vibrations": "calculated", "desorption": {"log10_prefactor_per_second_at_400_C": 17.6, "log10_rate_constant_per_second": {"r²SCAN+rVV10": [8.3, 10.4, 11.7], "rev-vdW-DF2": [10.0, 11.7, 12.8], "optB88-vdW": [7.4, 9.7, 11.1], "HSE06-D3(BJ)": [7.6, 9.9, 11.3], "spread": [2.6, 2.0, 1.7]}}}, "fastest_reaction_by_r²SCAN+rVV10_at_400_C": {"equation": "O–H* + MoCl₅ → O–MoCl₄* + HCl", "doubts": ["Some of these results are doubtful; see the notes after them."], "sort": "exchange of its Cl with the face's O–H", "lengths_at_its_top_Å": {"O–H, parting": 1.83, "H–Cl, forming": 1.31, "Mo–O, forming": 1.96}, "barrier_eV": {"r²SCAN+rVV10": 0.66, "rev-vdW-DF2": 0.6, "optB88-vdW": 0.56, "HSE06-D3(BJ)": 0.64, "spread": "0.10 eV (15%)"}, "top_eV": {"r²SCAN+rVV10": -0.41, "rev-vdW-DF2": -0.31, "optB88-vdW": -0.62, "HSE06-D3(BJ)": -0.51, "spread": "0.31 eV (76%)"}, "reaction_energy_with_the_by_product_in_the_gas_eV": {"r²SCAN+rVV10": -0.2, "rev-vdW-DF2": -0.15, "optB88-vdW": -0.4, "HSE06-D3(BJ)": -0.35, "spread": "0.25 eV (125%)"}, "the_same_with_the_product_settled_to_a_lower_form_which_the_rates_do_not_use_eV": {"r²SCAN+rVV10": -0.67, "rev-vdW-DF2": -0.5, "optB88-vdW": -0.65, "HSE06-D3(BJ)": -0.72, "spread": "0.22 eV (33%)"}, "desorption_barrier_of_the_by_product_eV": {"r²SCAN+rVV10": 0.34, "rev-vdW-DF2": 0.31, "optB88-vdW": 0.4, "HSE06-D3(BJ)": 0.37, "spread": "0.09 eV (26%)"}, "vibrations": "calculated", "log10_prefactor_per_second_at_400_C": 13.3, "notes_on_the_results": {"doubts": ["Another proposed path, which might be lower, came to nothing in DFT."]}}, "log10_rate_of_the_fastest_reaction_per_site_per_second": {"r²SCAN+rVV10": [3.1, 2.3, 1.8], "rev-vdW-DF2": [2.2, 1.6, 1.2], "optB88-vdW": [4.1, 3.7, 3.1], "HSE06-D3(BJ)": [3.8, 3.0, 2.4], "spread": [1.9, 2.1, 1.9]}, "other_reactions": [{"equation": "MoCl₅ → MoCl₄* + Cl*", "no_result": "DFT followed it, but its top, its product or its rate was unsound, so its values are left out. As calculated it wasn't clearly faster than those that are given, though it might be."}]}}, "inhibitor_on_the_clean_surfaces": {"Ru(10-10)": {"cell": "0.92 nm², 64 atoms before the gas, 3×3 k-points and 510 eV", "whole_molecule": {"held_by": "6 bonds between its C and the face's Ru and 1 bond between its N and the face's Ru", "shortest_distances_Å": {"its C to the face's Ru": 2.14, "its N to the face's Ru": 2.16}, "its_most_stretched_bond": "C–C, by 6%", "bader_charge_of_the_bound_molecule_e": -0.43, "binding_energy_eV": {"r²SCAN+rVV10": -3.16, "rev-vdW-DF2": -2.88, "optB88-vdW": -2.62, "spread": "0.54 eV (17%)"}, "vibrations": "calculated", "desorption": {"log10_prefactor_per_second_at_400_C": 19.0, "log10_rate_constant_per_second": {"r²SCAN+rVV10": [-11.0, -4.3, -0.1], "rev-vdW-DF2": [-8.3, -2.2, 1.6], "optB88-vdW": [-5.8, -0.3, 3.2], "spread": [5.2, 4.0, 3.3]}}}, "fastest_reaction_by_r²SCAN+rVV10_at_400_C": {"equation": "aniline → C₆H₆N* + H*, by C–H scission", "doubts": ["Some of these results are doubtful; see the notes after them."], "sort": "scission of one of its C–H bonds", "lengths_at_its_top_Å": {"C–H, parting": 1.51}, "bader_charge_of_the_gas's_atoms_at_its_end_e": -0.89, "barrier_eV": {"r²SCAN+rVV10": 0.29, "rev-vdW-DF2": 0.27, "optB88-vdW": 0.36, "spread": "0.09 eV (31%)"}, "reaction_energy_eV": {"r²SCAN+rVV10": -3.59, "rev-vdW-DF2": -3.28, "optB88-vdW": -2.94, "spread": "0.65 eV (18%)"}, "vibrations": "calculated", "log10_prefactor_per_second_at_400_C": 13.2, "notes_on_the_results": {"doubts": ["By r²SCAN+rVV10 at 400 °C its H could return within a second, so its rate holds only if that H is carried off."]}}, "log10_rate_of_the_fastest_reaction_per_site_per_second": {"r²SCAN+rVV10": [5.4, 5.3, 5.3], "rev-vdW-DF2": [5.4, 5.3, 5.3], "optB88-vdW": [5.4, 5.3, 5.3], "spread": [0.0, 0.0, 0.0]}, "other_reactions": [{"equation": "aniline → NHPh* + H*, by N–H scission", "doubts": ["Some of these results are doubtful; see the notes after them."], "r²SCAN+rVV10": {"reaction_energy_eV": -3.8}, "notes_on_the_results": {"doubts": ["Its reaction energy is that of a lower form of the product, to which no way was calculated."]}}]}, "SiO₂": {"cell": "1.45 nm², 101 atoms before the gas, 1×1 k-points and 540 eV", "whole_molecule": {"held_by": "1 hydrogen bond between its N and the face's H", "shortest_distances_Å": {"its N to the face's H": 1.73}, "bader_charge_of_the_bound_molecule_e": 0.11, "binding_energy_eV": {"r²SCAN+rVV10": -1.13, "rev-vdW-DF2": -1.03, "optB88-vdW": -1.3, "HSE06-D3(BJ)": -1.16, "ωB97M-V": -1.17, "spread": "0.27 eV (24%)"}, "vibrations": "calculated", "desorption": {"log10_prefactor_per_second_at_400_C": 17.1, "log10_rate_constant_per_second": {"r²SCAN+rVV10": [7.5, 9.6, 11.0], "rev-vdW-DF2": [8.5, 10.4, 11.6], "optB88-vdW": [5.8, 8.4, 9.9], "HSE06-D3(BJ)": [7.2, 9.4, 10.8], "ωB97M-V": [7.1, 9.4, 10.8], "spread": [2.7, 2.0, 1.7]}}}, "fastest_reaction_by_r²SCAN+rVV10_at_400_C": {"equation": "OH* + aniline → NHPh* + H₂O", "doubts": ["Some of these results are doubtful; see the notes after them."], "sort": "condensation of its N–H with the face's O–H group", "lengths_at_its_top_Å": {"N–H, parting": 1.34, "O–H, parting": 1.34, "Si–N, forming": 1.85, "H–O, forming": 1.18}, "barrier_eV": {"r²SCAN+rVV10": 1.66, "rev-vdW-DF2": 1.54, "optB88-vdW": 1.68, "HSE06-D3(BJ)": 1.67, "ωB97M-V": 1.8, "spread": "0.26 eV (16%)"}, "desorption_barrier_of_the_by_product_eV": {"r²SCAN+rVV10": 0.5, "rev-vdW-DF2": 0.38, "optB88-vdW": 0.46, "HSE06-D3(BJ)": 0.39, "ωB97M-V": 0.47, "spread": "0.12 eV (24%)"}, "vibrations": "calculated", "log10_prefactor_per_second_at_400_C": 11.8, "notes_on_the_results": {"doubts": ["An approximate top stands in for its transition state, so its rate is rough.", "Its top is a saddle that a separate search of ours found, and wasn't converged again here."]}}, "log10_rate_of_the_fastest_reaction_per_site_per_second": {"r²SCAN+rVV10": [-4.9, -3.9, -3.2], "rev-vdW-DF2": [-4.7, -3.7, -3.1], "optB88-vdW": [-3.6, -2.8, -2.3], "HSE06-D3(BJ)": [-4.7, -3.7, -3.1], "ωB97M-V": [-5.9, -4.7, -3.8], "spread": [2.3, 1.9, 1.5]}, "other_reactions": [{"equation": "aniline → NHPh* + H*, by N–H scission, opening one of the face's Si–O bonds", "r²SCAN+rVV10": {"reaction_energy_eV": -0.46}, "notes_on_the_results": {"doubts": ["At 400 °C its product mostly falls back."]}}]}}, "inhibitor_layers": {"Ru(10-10)": {"form": "a layer of C₆H₆N from aniline, held by C–Ru and N–Ru bonds (aniline → C₆H₆N* + ½ H₂)", "molecules_in_the_cell": 3, "molecules_per_nm2": 3.3, "height_Å": 3.7, "bonds_to_the_face": {"N–Ru": {"for_each_molecule": 1.3, "mean_Å": 2.07}, "C–Ru": {"for_each_molecule": 4.0, "mean_Å": 2.23}}, "share_of_the_face_hidden_from_above": 0.98, "widest_opening_from_above_Å": 0.4, "widest_opening_with_one_missing_Å": 3.5, "energy_of_adding_the_first_eV": {"r²SCAN+rVV10": -3.13, "rev-vdW-DF2": -2.96, "optB88-vdW": -2.72, "spread": "0.41 eV (13%)"}}, "SiO₂": {"form": "a layer of C₆H₆N from aniline, held by N–Si bonds, in place of some of the face's OH (aniline + OH* → C₆H₆N* + H₂O)", "molecules_in_the_cell": 5, "molecules_per_nm2": 3.4, "height_Å": 3.9, "bonds_to_the_face": {"N–Si": {"mean_Å": 1.7}}, "hydrogen_bonds": {"the face's O–H to its N": {"for_each_molecule": 0.2, "mean_Å": 1.78}, "its N–H to the face's O": {"for_each_molecule": 0.2, "mean_Å": 2.17}}, "share_of_the_face_hidden_from_above": 0.81, "widest_opening_from_above_Å": 3.2, "widest_opening_with_one_missing_Å": 4.3, "energy_of_adding_the_first_eV": {"r²SCAN+rVV10": 0.11, "rev-vdW-DF2": 0.12, "optB88-vdW": -0.07, "HSE06-D3(BJ)": -0.05, "ωB97M-V": 0.0, "spread": "0.19 eV (173%)"}, "notes_on_the_results": {"doubts": ["By r²SCAN+rVV10 this form wouldn't be taken up in 100 s at 100 Pa and then stay for a second, between 100 and 300 °C, so the layer may not form.", "At 200 °C, with the inhibitor at 100 Pa and what it gives off at 0.1 Pa, this layer's free energy is about 0.4 eV a cell above that of a layer of 1 molecule, by r²SCAN+rVV10 and a lone molecule's thermal terms. So it would fill only with more of the inhibitor, or less of that gas."]}}}, "precursor_on_a_full_layer": {"Ru(10-10)": {"cell": "0.92 nm², with 103 atoms in the slab and its layer, 3×3 k-points and a cutoff of 510 eV", "doubts": ["Some of these results are doubtful; see the notes after them."], "whole_molecule": {"held_by": "the charge that it has traded with the surface, with hydrogen bonding of its Cl to an inhibitor's H", "shortest_distances_Å": {"its Cl to an inhibitor's H": 2.59}, "height_of_its_Mo_above_the_undisturbed_layer's_highest_heavy_atom_Å": 0.7, "bader_charge_of_the_bound_molecule_e": -0.84, "binding_energy_eV": {"r²SCAN+rVV10": -2.1, "rev-vdW-DF2": -1.67, "optB88-vdW": -1.84, "spread": "0.43 eV (20%)"}, "vibrations": "estimated", "desorption": {"log10_prefactor_per_second_at_400_C": 16.8, "log10_rate_constant_per_second": {"r²SCAN+rVV10": [-2.0, 2.2, 4.9], "rev-vdW-DF2": [2.2, 5.5, 7.5], "optB88-vdW": [0.4, 4.1, 6.4], "spread": [4.2, 3.3, 2.6]}}}, "fastest_reaction_by_r²SCAN+rVV10_at_400_C": {"equation": "[C₆H₆N]* + MoCl₅ → Cl* + [C₆H₆N]MoCl₄*, where the inhibitor's group is in square brackets", "doubts": ["Some of these results are doubtful; see the notes after them."], "sort": "an attack at the N that anchors the inhibitor, with a ligand going to the face's Ru", "lengths_at_its_top_Å": {"Mo–Cl, parting": 2.41, "Mo–N, forming": 2.93}, "barrier_eV": {"r²SCAN+rVV10": 0.68, "rev-vdW-DF2": 0.72, "optB88-vdW": 0.62, "spread": "0.10 eV (15%)"}, "top_eV": {"r²SCAN+rVV10": -1.42, "rev-vdW-DF2": -0.95, "optB88-vdW": -1.22, "spread": "0.47 eV (33%)"}, "reaction_energy_eV": {"r²SCAN+rVV10": -1.84, "rev-vdW-DF2": -1.38, "optB88-vdW": -1.6, "spread": "0.46 eV (25%)"}, "vibrations": "estimated", "log10_prefactor_per_second_at_400_C": 10.9, "notes_on_the_results": {"doubts": ["By r²SCAN+rVV10 at 400 °C its product mostly falls back, so its rate rests on the assumed further step, and would be higher if that is quicker."]}}, "note_on_the_rates": "They take the molecule to wait as the bound ion, whose coverage isn't known. An empty site's rate, which is an upper limit, has a log10 of -1.9 at 400 °C in r²SCAN+rVV10.", "log10_rate_of_the_fastest_reaction_per_site_per_second": {"r²SCAN+rVV10": [-4.3, -3.8, -4.3], "rev-vdW-DF2": [-4.6, -5.4, -7.1], "optB88-vdW": [-4.2, -4.0, -5.7], "spread": [0.4, 1.6, 2.8]}, "other_reactions": [{"equation": "MoCl₅ → MoCl₄* + Cl*", "doubts": ["Some of these results are doubtful; see the notes after them."], "r²SCAN+rVV10": {"top_eV": -1.18, "reaction_energy_eV": -1.84}, "notes_on_the_results": {"doubts": ["At 400 °C its product mostly falls back.", "Its product is a lower form that another search met, perhaps at another place, and no path to that form was searched.", "The search moved inhibitors by up to 1.7 Å across the face, and the energies include that. No barrier to those moves was calculated, so the layer may block more than this shows."]}}], "notes_on_the_results": {"doubts": ["The bound precursor is partly or wholly an ion, with no bond to the face or the layer. Such ions repel, so this binding holds only for about one to a cell, and doesn't show that they would fill the sites. No hybrid checked that transfer of charge, which semilocal functionals tend to overstate."]}}, "SiO₂": "It wasn't calculated, since this layer isn't shown to stay at any of these temperatures, by any of the methods."}, "precursor_on_a_layer_with_one_molecule_missing": {"Ru(10-10)": {"cell": "0.92 nm², with 90 atoms in the slab and its layer, 3×3 k-points and a cutoff of 510 eV", "not_searched": ["No further reaction was searched, since in the learned potential the precursor reacts freely with the face itself."], "whole_molecule": {"held_by": "bonding of its Cl to the face's Ru and hydrogen bonding of its Cl to an inhibitor's H", "shortest_distances_Å": {"its Cl to an inhibitor's H": 2.44, "its Cl to the face's Ru": 2.44}, "height_of_its_Mo_above_the_undisturbed_layer's_highest_heavy_atom_Å": 1.9, "bader_charge_of_the_bound_molecule_e": -0.93, "binding_energy_eV": {"r²SCAN+rVV10": -3.48, "rev-vdW-DF2": -2.82, "optB88-vdW": -3.03, "spread": "0.66 eV (19%)"}, "vibrations": "estimated", "desorption": {"log10_prefactor_per_second_at_400_C": 18.8, "log10_rate_constant_per_second": {"r²SCAN+rVV10": [-13.4, -6.2, -1.7], "rev-vdW-DF2": [-7.1, -1.3, 2.3], "optB88-vdW": [-9.1, -2.8, 1.1], "spread": [6.3, 4.9, 4.0]}}}, "fastest_reaction_by_r²SCAN+rVV10_at_400_C": {"equation": "MoCl₅ → MoCl₄* + Cl*", "doubts": ["Some of these results are doubtful; see the notes after them."], "sort": "scission of its Mo–Cl bond", "reaction_energy_eV": {"r²SCAN+rVV10": -3.12, "rev-vdW-DF2": -2.8, "optB88-vdW": -3.11, "spread": "0.32 eV (10%)"}, "vibrations": "from the clean face and estimated", "notes_on_the_results": {"doubts": ["No barrier was found on the path to its product. By r²SCAN+rVV10 at 400 °C its product mostly falls back, so its rate rests on the assumed further step, and would be higher if that is quicker, as when its parts move apart on the metal or one of them desorbs.", "That nothing hinders its way from the gas is the learned potential's finding alone.", "The search moved inhibitors by up to 2.6 Å across the face, and the energies include that. No barrier to those moves was calculated, so the layer may block more than this shows."]}}, "log10_rate_of_the_fastest_reaction_per_site_per_second": {"r²SCAN+rVV10": [-3.4, -2.6, -2.2], "rev-vdW-DF2": [-0.2, -0.1, -0.1], "optB88-vdW": [0.8, 0.6, 0.5], "spread": [4.2, 3.2, 2.7]}}, "SiO₂": "It wasn't calculated, since this layer isn't shown to stay at any of these temperatures, by any of the methods."}, "comparison": {"about": "These are calculated steps on ideal slabs, and no forecast of whether or where a film grows, even where the methods agree. A rule that we built on such steps called 22 of 50 published cases of selective deposition rightly (44%), where always saying “no selectivity” gets 25. What follows comes from the same states as the rates above. The precursor's uptake is how often an empty site gains it for at least a second. Where the bound molecule stays that long, every collision is assumed to count, less any that a calculated saddle before that state turns back. Otherwise it's the collisions times the chance of its likeliest reaction that leaves its central atom there. It has a range where a product can fall back or carry that atom off, or where the whole molecule, if it ignored its neighbours, would fill most sites but leaves within a second, as the further step that uses that state up takes a second or no time. Where r²SCAN+rVV10 has a by-product leave within that second, its calculated exit is the further step, and gives no range. By our own criterion the inhibitor stays where a lone molecule takes the layer's form within 100 s at 100 Pa, and then can't return to the gas within a second. A form that loses an H to a metal, or an acidic one to a bare metallic nitride's N or a metal's adsorbed O (whose hop to the metal is assumed), stays instead unless it's over 0.2 eV uphill in free energy, with that H adsorbed or gone as H₂ at 0.1 Pa, and always where we lack the H's energy. The layer is then taken to be complete, unless heat removes one of its molecules, or takes one over the top of a scission on a metal (other than a β hydrogen's), within a second, which may only thin it, and the precursor then has no rate. Nor has it where a form that wouldn't last crosses such a top, or loses one of two fragments other than H, sooner than it returns to the gas. Otherwise, where no form stays the surface is taken to be clean, though a few molecules may still break there, and where only another form does, whose layer wasn't calculated, the precursor has no rate. A layer is full by our own cut-off on what a further molecule gains, and a missing molecule's site is as it was before the inhibitor came. Further bonds, cross-links and reactions of a molecule's leftover ligands are left out, and only a few sorts of loss were searched. A form that has given off a by-product is assumed not to return, though on a hydroxylated oxide it might, by taking a neighbouring OH's proton.", "the_inhibitor's_fate": {"Ru(10-10)": {"note": "These leave out its decomposition, which has no calculated rate.", "r²SCAN+rVV10": ["stays unless it decomposes", "stays unless it decomposes", "stays unless it decomposes"], "rev-vdW-DF2": ["stays unless it decomposes", "stays unless it decomposes", "stays unless it decomposes"], "optB88-vdW": ["stays unless it decomposes", "stays unless it decomposes", "stays unless it decomposes"]}, "SiO₂": {"r²SCAN+rVV10": ["reacts too slowly to stay", "reacts too slowly to stay", "reacts too slowly to stay"], "rev-vdW-DF2": ["reacts too slowly to stay", "reacts too slowly to stay", "reacts too slowly to stay"], "optB88-vdW": ["reacts too slowly to stay", "reacts too slowly to stay", "reacts too slowly to stay"], "HSE06-D3(BJ)": ["reacts too slowly to stay", "reacts too slowly to stay", "reacts too slowly to stay"], "ωB97M-V": ["reacts too slowly to stay", "reacts too slowly to stay", "reacts too slowly to stay"]}}, "log10_of_the_precursor's_uptake_on_Ru(10-10)_over_that_on_SiO₂": {"without the inhibitor": {"r²SCAN+rVV10": [1.0, 1.8, 2.2], "rev-vdW-DF2": [2.0, 2.5, 2.8], "optB88-vdW": [0.0, 0.4, 1.0], "spread": [2.0, 2.1, 1.8]}}, "at_400_C": {"the inhibitor": "By r²SCAN+rVV10, on Ru(10-10) the inhibitor stays unless it decomposes, and on SiO₂ it reacts too slowly to stay. On Ru(10-10) the layer's form comes from scission of its N–H bond, but a lone molecule mostly reacts by scission of one of its C–H bonds, from which no way to that form was calculated. On Ru(10-10) no rate is given for the layer's loss by heat or H₂. On SiO₂ the inhibitor would react in about 10^3.9 s, so a longer dose or a slightly lower barrier would leave some of it. On SiO₂ the inhibitor's own barrier is rough, as its top is no saddle.", "without the inhibitor": "By r²SCAN+rVV10, on Ru(10-10) the precursor binds by 7.4 eV and stays, and is assumed to be taken up at every collision, which is an upper limit, as any barrier on its way in is left out. On SiO₂ the precursor is taken up by reacting (O–H* + MoCl₅ → O–MoCl₄* + HCl), at about 10^2 s⁻¹. On SiO₂ that reaction may have an easier way than the one that is given, so the rate may be too low. Its calculated uptake is at least tenfold faster on Ru(10-10) by r²SCAN+rVV10 and rev-vdW-DF2, but within tenfold on the two by optB88-vdW. It's over 1 s⁻¹ on both by all 3 methods."}}, "run_times": {"about": "Measured hours of all the calculations that this pair draws on, most of which other records share. A card is a GPU.", "programs": ["dft", "dft", "PET-MAD-S 1.6.0", "simple-dftd3 1.7"], "r²SCAN+rVV10": {"core_hours": 1930.03}, "rev-vdW-DF2": {"core_hours": 95.28}, "optB88-vdW": {"core_hours": 80.81}, "HSE06-D3(BJ)": {"core_hours": 4.04, "card_hours": 0.14}, "ωB97M-V": {"core_hours": 6.77, "card_hours": 0.16}, "searches, and other runs": {"core_hours": 231.4, "card_hours": 0.19}}}